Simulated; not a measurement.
{"formula": "V15Au", "space_group": "Pmmm", "property": "relaxed structure and formation energy", "method": {"name": "r²SCAN", "program": "our DFT code", "known_error": "On magnetic metals in our tests, it missed measured formation enthalpies by 0.08 eV per atom and volumes by 2% on average. Its competing phases and elements may have used any of our builds. Put on one zero, their energies agreed within 0.13 meV per atom in nine of ten, but about one magnetic run in fifty ended in another state."}, "notes": ["A learned potential took the relaxation's first steps, and DFT finished it. No distortion of lower symmetry was looked for, except any that an order of spins or orbitals brings, so the crystal may be unstable against one.", "The values with spin–orbit coupling rest on a further run, with no atom moved and the spins started along c. All the others leave it out. In our tests on six compounds, our DFT code and VASP differed by 0.01 eV per atom on average in the coupling's effect on the formation energy.", "The hull is built from a list of measured and predicted phases of these elements, in the same method. Most of those were relaxed by a learned potential and then loosely by DFT, which in a few left the potential's cell as it was.", "In our tests the cohesive energies of 22 transition metals missed by 0.4 eV per atom on average, and a compound carries its elements' errors in proportion.", "The states at the Fermi level are averaged over about 0.1 eV.", "A label such as V1 counts that element's sites, in the structure's order.", "The formation energy is relative to bcc V and fcc Au.", "Our list of phases has no other structure of this formula, so none was compared."], "caution": "Some of these results are doubtful; see the notes after them.", "values": {"formation_energy_eV_per_atom": -0.023, "energy_above_hull_meV_per_atom": 14, "cohesive_energy_eV_per_atom": 4.62, "band_gap_eV": 0.0, "states_at_fermi_level_per_eV_per_atom": 1.08, "unenhanced_sommerfeld_coefficient_mJ_per_K2_per_mol_of_atoms": 2.54, "density_g_per_cm3": 7.32, "volume_Å3_per_atom": 13.63, "magnetic_order": "ferrimagnetic", "kind_of_order_is_decided_in_this_method": false, "net_moment_μB_per_formula_unit": 0.09, "formation_energy_with_spin_orbit_eV_per_atom": -0.034, "band_gap_with_spin_orbit_eV": 0.0, "states_at_fermi_level_with_spin_orbit_per_eV_per_atom": 1.08, "dimensions_of_bonding": 3, "is_polar": false, "nearest_neighbours_Å": {"V–V": 2.32, "V–Au": 2.68}, "neighbours": {"V1 and V6": "12 V at 2.64 to 2.69 Å [icosahedron]", "V2 and V4": "14 V at 2.37 to 2.93 Å", "V3 and V5": "12 V at 2.32 to 2.98 Å and 2 Au at 2.68 Å", "V7": "13 V at 2.35 to 2.98 Å and 1 Au at 2.72 Å", "Au": "12 V (8 at 2.68 and 4 at 2.72 Å) [icosahedron]"}, "lowest_mixture_of_other_formulas": [{"formula": "V8Au", "space_group": "I4/mmm", "share_of_atoms": 0.562, "formation_energy_eV_per_atom": -0.066, "structure_is_by_analogy": true}, {"formula": "V", "share_of_atoms": 0.438}], "energy_above_that_mixture_meV_per_atom": 14}, "structure": {"cell": {"a": 4.783, "b": 4.76, "c": 9.58}, "sites": [["V", "1a", 0, 0, 0], ["V", "2k", 0.2504, 0.5, 0], ["V", "2l", 0.2579, 0.5, 0.5], ["V", "2s", 0.5, 0, 0.1275], ["V", "2s", 0.5, 0, 0.3746], ["V", "2t", 0.5, 0.5, 0.2518], ["V", "4u", 0, 0.2526, 0.2449], ["Au", "1c", 0, 0, 0.5]], "relaxed_in": "r²SCAN", "before_relaxation": {"source": "a guess, made by putting other elements into another crystal's structure, and relaxing or resizing it with learned potentials", "space_group": "Pmmm", "cell": {"a": 4.78, "b": 4.792, "c": 9.529}, "sites": [["V", "1a", 0, 0, 0], ["V", "2k", 0.2477, 0.5, 0], ["V", "2l", 0.2616, 0.5, 0.5], ["V", "2s", 0.5, 0, 0.1259], ["V", "2s", 0.5, 0, 0.3715], ["V", "2t", 0.5, 0.5, 0.2504], ["V", "4u", 0, 0.2547, 0.2441], ["Au", "1c", 0, 0, 0.5]]}}, "notes_on_the_results": {"notes": ["The relaxed crystal is itself among the listed phases, one built by analogy with a form of V₁₂AuAl₃.", "The magnetic order is undecided, since the lowest states are too close to rank with confidence. DFT often gives a metal weak moments that the real one lacks, so this one's may not be real."]}, "run_times": {"relaxation_and_ground_state": ["The learned potential PET-OMat, first guess at the structure, which DFT may not use (16 atoms): 11 s on 4 vCPUs (AMD EPYC).", "Our DFT code, r²SCAN single point, 2 runs (16 atoms): 17 s (144 k-points, light settings) and 44 s (48 k-points, spin-polarised) on 4 vCPUs (AMD EPYC).", "Our DFT code, r²SCAN single point, 16 runs: from 14 s (16 atoms, 144 k-points, spin-polarised, light settings) to 1.9 min (32 atoms, 224 k-points, spin-polarised) on 16 vCPUs (AMD EPYC), summing to 9.8 min.", "Our DFT code, r²SCAN relaxation (16 atoms, 180 k-points, spin-polarised, 6 steps): 68 s on 16 vCPUs (AMD EPYC).", "Our DFT code, r²SCAN single point with band energies (16 atoms, 448 k-points, bands at 195 k-points, spin-polarised): 64 s on 16 vCPUs (AMD EPYC).", "Our DFT code, r²SCAN single point with density of states (16 atoms, 108 k-points, 864-point k-mesh for the density of states, spin-polarised): 34 s on 16 vCPUs (AMD EPYC).", "Our DFT code, r²SCAN+SOC single point with density of states (16 atoms, 108 k-points, 864-point k-mesh for the density of states): 2.9 min on 16 vCPUs (AMD EPYC).", "Together these used 4.2 vCPU-hours."]}}